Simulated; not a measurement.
{"formula": "Sr5GaSi2", "space_group": "I4/mcm", "property": "electric field gradients and quadrupole couplings", "method": {"name": "r²SCAN", "program": "dft", "known_error": "In our tests on 74 crystals, none a known magnet or with a U, 83 quadrupole couplings lay typically 10% from the measured ones, but small ones can be far off, and in four salts with nearly degenerate d orbitals Fe's Mössbauer splittings were mostly 1.6 to 3 times too large."}, "notes": ["The gradients are for atoms at rest. Vzz is the tensor's principal value of largest size. A coupling is the size of eQVzz/h, for the isotope's tabulated quadrupole moment Q (Stone, IAEA, INDC(NDS)-0833, 2021). A site's number counts its element's sites in the structure's order.", "The gradients are those of the magnetic state, whose order, uneven filling of the orbitals or slight distortion can give a site a gradient or an asymmetry that the structure's symmetry forbids. Where it makes a site's atoms differ, the largest is given. An NQR line leaves out the hyperfine field of that order, which would split it."], "caution": "Some of these results are doubtful; see the notes after them.", "values": {"sites": {"Sr1": {"Vzz_1e21_V_per_m2": 8.07, "asymmetry": 0.0, "isotope": "87Sr", "quadrupole_coupling_size_MHz": 59.5, "highest_NQR_line_MHz": 9.92}, "Sr2": {"Vzz_1e21_V_per_m2": 2.52, "asymmetry": 0.65, "isotope": "87Sr", "quadrupole_coupling_size_MHz": 18.6, "highest_NQR_line_MHz": 2.98}, "Ga": {"Vzz_1e21_V_per_m2": -6.74, "asymmetry": 0.0, "Vzz_axis": "along c", "isotope": "69Ga", "quadrupole_coupling_size_MHz": 27.9, "highest_NQR_line_MHz": 13.9}, "Si": {"Vzz_1e21_V_per_m2": 2.46, "asymmetry": 0.62}}}, "structure": {"cell": {"a": 8.155, "c": 16.178}, "sites": [["Sr", "4c", 0, 0, 0], ["Sr", "16l", 0.1781, 0.6781, 0.1377], ["Ga", "4a", 0, 0, 0.25], ["Si", "8h", 0.3936, 0.8936, 0]], "relaxed_in": "r²SCAN", "starting_structure": "a calculated one from the Alexandria database"}, "ground_state": {"method": "r²SCAN", "program": "dft", "energy_above_hull_meV_per_atom": 25, "magnetic_order": "antiferromagnetic", "kind_of_order_is_decided_in_this_method": false}, "notes_on_the_results": {"notes": ["By Löwdin's projections, Ga's p orbital along the axis of Vzz holds 0.95 electrons, and the two across it 0.79 each on average. These counts move charge from anions to cations, so they compare only between sites with like neighbours, and to about 0.03 electron. In our tests an imbalance of under 0.2 electron followed the gradient poorly.", "At Sr1, Sr2 and Si, a coarser mesh of k-points may change the gradient by up to a quarter, or by 0.04 × 10²¹ V/m² where it is small.", "The remaining notes are on the crystal's structure and ground state.", "The magnetic order is undecided, since the lowest states are too close to rank with confidence. DFT often gives a metal weak moments that the real one lacks, so this one's may not be real."]}, "run_times": {"this_property": ["r²SCAN single point with electric field gradients, 2 runs (32 atoms, spin-polarised): 49 s (75 k-points) and 72 s (100 k-points) on 16 vCPUs (AMD EPYC).", "r²SCAN single point (32 atoms, 100 k-points, spin-polarised): 78 s on 16 vCPUs (AMD EPYC).", "Together these used 53 vCPU-minutes."]}}